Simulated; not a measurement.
{"series": "Core levels after adsorption of compounds of Al on bare W(110)", "what_changes": "the ligands", "about": "These values are gathered from the members' own records, and the series may have further members that aren't given here. A pair of members is compared in the methods that have both. The methods disagree on it if two put it in opposite orders, each by more than any stated margin, and it's otherwise too close to tell if one is within that margin. Signs are counted likewise. A percentage is null where the mean size is within the margin. Agreement between methods doesn't show that they're right.", "quantities": [{"quantity": "Al 2p3/2 binding energy from the Fermi level, in eV", "methods_and_checks": ["Plane-wave PAW DFT in VASP 6.6.1, as the difference of total energies with and without a core hole, corrected on a surface for the hole's periodic images. Each functional takes the same structure, which r²SCAN+rVV10 in our DFT code relaxed, mostly from a learned potential's proposal. Each element's binding energies are tied to one measured line, so the functionals' agreement on their size shows little, and it's their changes between members that test them. The runs have a frozen core, and on our test molecules r²SCAN's 2p shifts of Al, Si, P and S were on average 6 to 7% larger than all-electron PySCF's, by up to 0.6 eV, and some metals' were off by as large a share or more. A small shift whose initial- and final-state parts nearly cancel can be off by a larger one. A member with unlike atoms of an element gives the sort that its note names. Unless the quantity names an element, that atom can be of another element from one member to the next, as the one that binds comes first. Outside metals each face has its own zero, its vacuum level, so a change of binding energy between faces includes that of their potentials, and spectra wouldn't show it as it stands. Members can differ in their site and coverage, and their own records have the known errors."], "members": [{"member": "AlCl3", "note": "2p3/2 of Al in AlCl3, bonded to 3 Cl, and to 3 W of the surface; its sort is unchecked against measurements", "r²SCAN": 73.82, "RPBE": 73.77, "PBEsol": 73.7}, {"member": "AlMe3", "note": "2p3/2 of Al in AlMe3, bonded to 3 C, and to 3 W of the surface; its sort is unchecked against measurements", "r²SCAN": 72.16, "RPBE": 72.22, "PBEsol": 72.17}, {"member": "AlMe2(OiPr)", "note": "2p3/2 of Al in AlMe2(OiPr), bonded to O and 2 C, and to 2 W of the surface; its sort is unchecked against measurements", "r²SCAN": 72.7, "RPBE": 72.76, "PBEsol": 72.71}, {"member": "AlEt3", "note": "2p3/2 of Al in AlEt3, bonded to 3 C, and to 3 W of the surface; its sort is unchecked against measurements", "r²SCAN": 72.37, "RPBE": 72.42, "PBEsol": 72.36}], "agreement": {"margin": 0.1, "all methods": {"on_each_member's_sign": {"agree": 4, "disagree": 0}, "on_each_pair's_order": {"agree": 6, "disagree": 0}}, "RPBE against r²SCAN": {"on_each_member's_sign": {"agree": 4, "disagree": 0}, "on_each_pair's_order": {"agree": 6, "disagree": 0}, "mean_difference": 0.03, "mean_absolute_difference_as_percent_of_the_mean_size": 0.1, "mean_absolute_difference_in_changes_between_members_as_percent_of_their_mean_size": 6.4}, "PBEsol against r²SCAN": {"on_each_member's_sign": {"agree": 4, "disagree": 0}, "on_each_pair's_order": {"agree": 6, "disagree": 0}, "mean_difference": -0.0275, "mean_absolute_difference_as_percent_of_the_mean_size": 0.1, "mean_absolute_difference_in_changes_between_members_as_percent_of_their_mean_size": 7.7}}}, {"quantity": "shift of the named atom's line from the free molecule's, in eV", "methods_and_checks": ["Plane-wave PAW DFT in VASP 6.6.1, as the difference of total energies with and without a core hole, corrected on a surface for the hole's periodic images. Each functional takes the same structure, which r²SCAN+rVV10 in our DFT code relaxed, mostly from a learned potential's proposal. Each element's binding energies are tied to one measured line, so the functionals' agreement on their size shows little, and it's their changes between members that test them. The runs have a frozen core, and on our test molecules r²SCAN's 2p shifts of Al, Si, P and S were on average 6 to 7% larger than all-electron PySCF's, by up to 0.6 eV, and some metals' were off by as large a share or more. A small shift whose initial- and final-state parts nearly cancel can be off by a larger one. A member with unlike atoms of an element gives the sort that its note names. Unless the quantity names an element, that atom can be of another element from one member to the next, as the one that binds comes first. Outside metals each face has its own zero, its vacuum level, so a change of binding energy between faces includes that of their potentials, and spectra wouldn't show it as it stands. Members can differ in their site and coverage, and their own records have the known errors."], "members": [{"member": "AlCl3", "note": "2p3/2 of Al in AlCl3, bonded to 3 Cl, and to 3 W of the surface; counted from free AlCl3's Al bonded to 3 Cl; its sort is unchecked against measurements", "r²SCAN": -3.9, "RPBE": -3.94, "PBEsol": -3.79}, {"member": "AlMe3", "note": "2p3/2 of Al in AlMe3, bonded to 3 C, and to 3 W of the surface; counted from free AlMe3's Al bonded to 3 C; its sort is unchecked against measurements", "r²SCAN": -2.26, "RPBE": -2.38, "PBEsol": -2.23}, {"member": "AlMe2(OiPr)", "note": "2p3/2 of Al in AlMe2(OiPr), bonded to O and 2 C, and to 2 W of the surface; counted from free AlMe2(OiPr)'s Al bonded to O and 2 C; its sort is unchecked against measurements", "r²SCAN": -1.82, "RPBE": -1.91, "PBEsol": -1.75}, {"member": "AlEt3", "note": "2p3/2 of Al in AlEt3, bonded to 3 C, and to 3 W of the surface; counted from free AlEt3's Al bonded to 3 C; its sort is unchecked against measurements", "r²SCAN": -1.62, "RPBE": -1.74, "PBEsol": -1.6}], "agreement": {"margin": 0.1, "all methods": {"on_each_member's_sign": {"agree": 4, "disagree": 0}, "on_each_pair's_order": {"agree": 6, "disagree": 0}}, "RPBE against r²SCAN": {"on_each_member's_sign": {"agree": 4, "disagree": 0}, "on_each_pair's_order": {"agree": 6, "disagree": 0}, "mean_difference": -0.0925, "mean_absolute_difference_as_percent_of_the_mean_size": 3.9, "mean_absolute_difference_in_changes_between_members_as_percent_of_their_mean_size": 3.7}, "PBEsol against r²SCAN": {"on_each_member's_sign": {"agree": 4, "disagree": 0}, "on_each_pair's_order": {"agree": 6, "disagree": 0}, "mean_difference": 0.0575, "mean_absolute_difference_as_percent_of_the_mean_size": 2.4, "mean_absolute_difference_in_changes_between_members_as_percent_of_their_mean_size": 4.3}}}, {"quantity": "shift from the substrate's own line, of a surface atom that the species has changed, in eV", "methods_and_checks": ["Plane-wave PAW DFT in VASP 6.6.1, as the difference of total energies with and without a core hole, corrected on a surface for the hole's periodic images. Each functional takes the same structure, which r²SCAN+rVV10 in our DFT code relaxed, mostly from a learned potential's proposal. Each element's binding energies are tied to one measured line, so the functionals' agreement on their size shows little, and it's their changes between members that test them. The runs have a frozen core, and on our test molecules r²SCAN's 2p shifts of Al, Si, P and S were on average 6 to 7% larger than all-electron PySCF's, by up to 0.6 eV, and some metals' were off by as large a share or more. A small shift whose initial- and final-state parts nearly cancel can be off by a larger one. A member with unlike atoms of an element gives the sort that its note names. Unless the quantity names an element, that atom can be of another element from one member to the next, as the one that binds comes first. Outside metals each face has its own zero, its vacuum level, so a change of binding energy between faces includes that of their potentials, and spectra wouldn't show it as it stands. Members can differ in their site and coverage, and their own records have the known errors."], "members": [{"member": "AlCl3", "note": "4f7/2 of surface W bonded to 10 W, and to Cl and Al of the species; its sort is unchecked against measurements", "r²SCAN": -0.06, "RPBE": -0.05, "PBEsol": -0.04}, {"member": "AlMe3", "note": "4f7/2 of surface W bonded to H and 10 W, and to C and Al of the species; its sort is unchecked against measurements", "r²SCAN": -0.12, "RPBE": -0.12, "PBEsol": -0.11}, {"member": "AlMe2(OiPr)", "note": "4f7/2 of surface W bonded to 10 W, and to O of the species; its sort is unchecked against measurements", "r²SCAN": 0.11, "RPBE": 0.1, "PBEsol": 0.13}, {"member": "AlEt3", "note": "4f7/2 of surface W bonded to 10 W, and to C and Al of the species; its sort is unchecked against measurements", "r²SCAN": -0.28, "RPBE": -0.27, "PBEsol": -0.26}], "agreement": {"margin": 0.1, "all methods": {"on_each_member's_sign": {"agree": 2, "disagree": 0, "too_close_to_tell": 2}, "on_each_pair's_order": {"agree": 5, "disagree": 0, "too_close_to_tell": 1}}, "RPBE against r²SCAN": {"on_each_member's_sign": {"agree": 2, "disagree": 0, "too_close_to_tell": 2}, "on_each_pair's_order": {"agree": 5, "disagree": 0, "too_close_to_tell": 1}, "mean_difference": 0.0025, "mean_absolute_difference_as_percent_of_the_mean_size": 5.3, "mean_absolute_difference_in_changes_between_members_as_percent_of_their_mean_size": 5.7}, "PBEsol against r²SCAN": {"on_each_member's_sign": {"agree": 3, "disagree": 0, "too_close_to_tell": 1}, "on_each_pair's_order": {"agree": 5, "disagree": 0, "too_close_to_tell": 1}, "mean_difference": 0.0175, "mean_absolute_difference_as_percent_of_the_mean_size": 12.3, "mean_absolute_difference_in_changes_between_members_as_percent_of_their_mean_size": 2.4}}}, {"quantity": "C 1s binding energy from the Fermi level, in eV", "methods_and_checks": ["Plane-wave PAW DFT in VASP 6.6.1, as the difference of total energies with and without a core hole, corrected on a surface for the hole's periodic images. Each functional takes the same structure, which r²SCAN+rVV10 in our DFT code relaxed, mostly from a learned potential's proposal. Each element's binding energies are tied to one measured line, so the functionals' agreement on their size shows little, and it's their changes between members that test them. The runs have a frozen core, and on our test molecules r²SCAN's 2p shifts of Al, Si, P and S were on average 6 to 7% larger than all-electron PySCF's, by up to 0.6 eV, and some metals' were off by as large a share or more. A small shift whose initial- and final-state parts nearly cancel can be off by a larger one. A member with unlike atoms of an element gives the sort that its note names. Unless the quantity names an element, that atom can be of another element from one member to the next, as the one that binds comes first. Outside metals each face has its own zero, its vacuum level, so a change of binding energy between faces includes that of their potentials, and spectra wouldn't show it as it stands. Members can differ in their site and coverage, and their own records have the known errors."], "members": [{"member": "AlMe3", "note": "1s of C in AlMe3, bonded to 3 H and Al, and to W of the surface; its sort is unchecked against measurements", "r²SCAN": 283.36, "RPBE": 283.44, "PBEsol": 283.48}, {"member": "AlMe2(OiPr)", "note": "1s of C in AlMe2(OiPr), bonded to 3 H and Al, and to W of the surface; its sort is unchecked against measurements", "r²SCAN": 283.4, "RPBE": 283.48, "PBEsol": 283.54}, {"member": "AlEt3", "note": "1s of C in AlEt3, bonded to 2 H, C and Al, and to W of the surface; the mean of 2 at 283.52 and 1 at 284.18 in r²SCAN; its sort is unchecked against measurements", "r²SCAN": 283.74, "RPBE": 283.81, "PBEsol": 283.88}], "agreement": {"margin": 0.1, "all methods": {"on_each_member's_sign": {"agree": 3, "disagree": 0}, "on_each_pair's_order": {"agree": 2, "disagree": 0, "too_close_to_tell": 1}}, "RPBE against r²SCAN": {"on_each_member's_sign": {"agree": 3, "disagree": 0}, "on_each_pair's_order": {"agree": 2, "disagree": 0, "too_close_to_tell": 1}, "mean_difference": 0.0767, "mean_absolute_difference_as_percent_of_the_mean_size": 0.0, "mean_absolute_difference_in_changes_between_members_as_percent_of_their_mean_size": 2.6}, "PBEsol against r²SCAN": {"on_each_member's_sign": {"agree": 3, "disagree": 0}, "on_each_pair's_order": {"agree": 2, "disagree": 0, "too_close_to_tell": 1}, "mean_difference": 0.133, "mean_absolute_difference_as_percent_of_the_mean_size": 0.0, "mean_absolute_difference_in_changes_between_members_as_percent_of_their_mean_size": 5.3}}}]}